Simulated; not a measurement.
{"formula": "PbS", "space_group": "Fm-3m", "property": "the electronic and static permittivities, Born charges and optical vibrations at Γ", "method": {"name": "the dielectric response, starting from the crystal as relaxed in RPBE", "program": "our DFT code", "run_in": "RPBE", "as_run": ["Our DFT code calculated the response to a field and the vibrations at Γ by perturbation theory in RPBE, for the relaxed crystal."], "by_quantity": ["birefringence: RPBE, of the electrons alone, at long wavelengths; in size", "refractive index: RPBE, of the electrons alone, at long wavelengths"], "in_general": "Perturbation theory gives the electronic permittivity and, except in most magnets, the Born charges. Where it can't take the ground state's functional, another stands in. Harmonic vibrations give the ions' part. Against measurements, r²SCAN's electronic permittivity was typically 5% off (HSE06's 2%), at worst 31% high or 66% low, and the top frequency 3%. Across 120 crystals, r²SCAN's static permittivity was typically 4% off below 20, and 21% above. Our DFT code gives the electrons' response and force constants. A repeat uses VASP. Our own scripts take slopes where runs give only forces or Berry phases, impose symmetry and sum rules, find the modes, and apply Gonze and Lee's formulas."}, "notes": ["Our DFT code calculated the response to a field and the vibrations at Γ by perturbation theory in RPBE, for the relaxed crystal."], "caution": "Some of these results are doubtful; see the notes after them.", "structure": {"cell": {"a": 6.083}, "sites": [["Pb", "4a", 0, 0, 0], ["S", "4b", 0.5, 0.5, 0.5]], "relaxed_in": "RPBE", "starting_structure": "a measured one from the Crystallography Open Database"}, "values": {"electronic_permittivity": 14.14, "static_permittivity": null, "refractive_index": 3.76, "birefringence": 0, "lowest_optical_vibration_at_Γ_in_cm⁻¹": -27, "highest_vibration_at_Γ_without_the_longitudinal_shift_in_cm⁻¹": -27, "highest_vibration_at_Γ_with_the_longitudinal_shift_in_cm⁻¹": 205}, "notes_on_the_results": {"notes": ["Electronic permittivity ε∞, with the ions held: 14.14. Well below the gap and above the vibrations, the mean gives a refractive index of 3.760. In RPBE, whose gaps are usually too narrow, the least direct gap is only 0.71 eV, and spin–orbit coupling is left out, so the index and the figures that follow from it may be far off.", "Born charges in e, as means over directions: Pb +4.37, S −4.37.", "The static permittivity is too unsure to count as a result. A vibration at Γ is imaginary, at 27i cm⁻¹, so in RPBE the crystal would distort, unless zero-point motion or heat holds it. The ions' response holds only at a minimum. Moving the atoms along the vibration at 27i cm⁻¹ would lower the space group to I4mm, R3m or Imm2, or further, depending on how its components are combined. From the electrons and the real vibrations alone, the static permittivity would be 14.1.", "Optical vibrations at Γ, without the longitudinal shift, in cm⁻¹: 27i* (×3). Those marked * are infrared-active. With the field that a long polar wave brings, the highest frequency in any direction is 205 cm⁻¹."], "on_the_method": {"caveats": ["In RPBE, whose gaps are usually too narrow, the least direct gap is only 0.71 eV, and spin–orbit coupling is left out, so the index and the figures that follow from it may be far off.", "The static permittivity is too unsure to count as a result. A vibration at Γ is imaginary, at 27i cm⁻¹, so in RPBE the crystal would distort, unless zero-point motion or heat holds it."]}}, "run_times": {"this_calculation": ["Our DFT code, RPBE DFPT Γ-point phonons, permittivity and Born charges with their ground state (2 atoms, 9×9×9 k-mesh, 10×10×10 k-mesh for the field's response in a reduced basis): 19 s on 4 vCPUs (Intel Xeon).", "Our DFT code, RPBE DFPT Γ-point phonons with their ground state (2 atoms, 14×14×14 k-mesh): 12 s on 4 vCPUs (Intel Xeon).", "Together these used 2.1 vCPU-minutes."]}}